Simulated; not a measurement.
{"formula": "Y2Ru3Al", "space_group": "P6_3/mmc", "property": "relaxed structure and formation energy", "method": {"name": "r²SCAN", "program": "dft", "known_error": "On alloys and other crystals with few anions or none in our tests, it missed measured formation enthalpies by 0.05 eV per atom and volumes by 1.5% on average. Its competing phases and elements may have used any of our builds. Put on one zero, their energies agreed within 0.13 meV per atom in nine of ten, but about one magnetic run in fifty ended in another state."}, "notes": ["A learned potential took the relaxation's first steps, and DFT finished it. No distortion of lower symmetry was looked for, except any that an order of spins or orbitals brings, so the crystal may be unstable against one.", "The hull is built from a list of measured and predicted phases of these elements, in the same method. Most of those were relaxed by a learned potential and then loosely by DFT, which in a few left the potential's cell as it was.", "In our tests the cohesive energies of 22 transition metals missed by 0.4 eV per atom on average, and a compound carries its elements' errors in proportion.", "The states at the Fermi level are averaged over about 0.1 eV.", "The formation energy is relative to hcp Y (ferromagnetic in r²SCAN, unlike the real metal; the moments lower that metal by about 40 meV per Y atom), hcp Ru and fcc Al.", "Our list of phases has no other structure of this formula, so none was compared.", "The calculation leaves out spin–orbit coupling, which is strong on Ru, and can change or remove the moments, and with them the order and any gap.", "r²SCAN can give a metal moments that are too large, or that the real one lacks, and can choose the wrong order."], "values": {"formation_energy_eV_per_atom": -0.465, "energy_above_hull_meV_per_atom": 0, "cohesive_energy_eV_per_atom": 5.58, "band_gap_eV": 0.0, "states_at_fermi_level_per_eV_per_atom": 0.61, "unenhanced_sommerfeld_coefficient_mJ_per_K2_per_mol_of_atoms": 1.43, "density_g_per_cm3": 7.8, "volume_Å3_per_atom": 18.03, "magnetic_order": "ferromagnetic", "kind_of_order_is_decided_in_this_method": true, "net_moment_μB_per_formula_unit": 2.17, "dimensions_of_bonding": 3, "is_polar": false, "nearest_neighbours_Å": {"Ru–Ru": 2.65, "Ru–Al": 2.66, "Y–Ru": 3.09}, "neighbours": {"Y": "9 Ru (3 at 3.09 and 6 at 3.13 Å), 4 Y (1 at 3.12 and 3 at 3.33 Å) and 3 Al at 3.18 Å", "Ru": "4 Ru (2 at 2.65 and 2 at 2.78 Å), 2 Al at 2.66 Å and 6 Y (2 at 3.09 and 4 at 3.13 Å) [icosahedron]", "Al": "6 Ru at 2.66 Å and 6 Y at 3.18 Å [icosahedron]"}, "lowest_mixture_of_other_formulas": [{"formula": "Y2Ru2Al", "space_group": "Immm", "share_of_atoms": 0.556, "formation_energy_eV_per_atom": -0.506, "structure_is_from": "OQMD"}, {"formula": "YRu2", "space_group": "P6_3/mmc", "share_of_atoms": 0.333, "formation_energy_eV_per_atom": -0.314, "structure_is_from": "the Materials Project"}, {"formula": "RuAl", "space_group": "Pm-3m", "share_of_atoms": 0.111, "formation_energy_eV_per_atom": -0.712, "structure_is_from": "the Materials Project"}], "energy_above_that_mixture_meV_per_atom": 0}, "structure": {"cell": {"a": 5.427, "c": 8.484}, "sites": [["Y", "4f", "1/3", "2/3", 0.0663], ["Ru", "6h", 0.8294, 0.6588, 0.25], ["Al", "2a", 0, 0, 0]], "relaxed_in": "r²SCAN", "before_relaxation": {"source": "a calculated one from the Open Quantum Materials Database", "space_group": "P6_3/mmc", "cell": {"a": 5.449, "c": 8.492}, "sites": [["Y", "4f", "1/3", "2/3", 0.066], ["Ru", "6h", 0.8294, 0.6588, 0.25], ["Al", "2a", 0, 0, 0]]}}, "run_times": {"relaxation_and_ground_state": ["The learned potential PET-MAD, first guess at the structure, which DFT may not use (12 atoms): 14 s on 4 vCPUs (AMD EPYC).", "r²SCAN single point, 5 runs (12 atoms): from 12 s (75 k-points, spin-polarised) to 28 s (320 k-points, spin-polarised, light settings) on 4 vCPUs, summing to 89 s.", "r²SCAN single point, 10 runs (spin-polarised): from 13 s (12 atoms, 320 k-points, light settings) to 31 s (24 atoms, 243 k-points) on 16 vCPUs (AMD EPYC), summing to 3.5 min.", "r²SCAN relaxation, 3 runs (spin-polarised): from 13 s (12 atoms, 245 k-points, 5 steps) to 21 s (24 atoms, 147 k-points, 5 steps) on 16 vCPUs (AMD EPYC), summing to 50 s.", "r²SCAN single point with band energies (12 atoms, 486 k-points, bands at 95 k-points, spin-polarised): 18 s on 16 vCPUs (AMD EPYC).", "Together these used 80 vCPU-minutes."]}}